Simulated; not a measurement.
{"reaction": "NbF4(OMe) → NbF4 + OMe", "what": "Loss of OMe from tetrafluoro(methoxo)niobium as a radical, in the gas", "ligands": {"OMe": "methoxo"}, "about": "Each species is calculated as one uncharged molecule in vacuum, in its lowest form found, whatever its form in a real solid, liquid or vapour. Molecules are chosen to fill series, and some have never been made.", "series": ["Loss of X from NbF4X as a radical, in the gas", "Loss of OMe from Nb(OMe)Z4 as a radical, in the gas"], "method": {"program": "The DFT code, in Gaussian basis sets, with all electrons and scalar relativity (X2C).", "structures": "Shapes, conformers and spins were searched with the learned potential OrbMol-v2. The lowest few of each spin were then relaxed in PBE0-D3(BJ), which also gave the harmonic vibrations. That used x2c-TZVPPall on C and H, and the energies' basis on other atoms.", "energies": "Single points on those structures, each with a search for lower electronic states, in x2c-TZVPPall (quadruple zeta from K on) with added diffuse functions, and with no counterpoise correction. Open shells are unrestricted, and so is a singlet where that lowers it. Each species has the spin that is lowest in ωB97M-V, which is the main method. ωB97M(2) is a double hybrid. Its second-order term can fail badly for a partly filled d shell, above all in the first row.", "CCSD(T)": "On restricted Hartree–Fock orbitals, in x2c-TZVPPall, plus MP2's change on going to x2c-QZVPPall with added diffuse functions. Hf to Hg instead have cc-pwCVTZ-PP and cc-pwCVQZ-PP, with core potentials. The valence is correlated, with any shells just under it, and the rest is frozen. It isn't extrapolated to a complete basis.", "thermal_terms": "An ideal gas at 1 bar, of rigid rotors with PBE0-D3(BJ)'s unscaled harmonic vibrations. The entropy of modes under about 100 cm⁻¹ is damped by Grimme's formula. Only one conformer counts, so entropies and free energies of floppy molecules are rough. All the methods share these terms, and the spin–orbit shift.", "charges_and_bond_orders": "Intrinsic charges and spin populations come from the DFT code's own form of intrinsic atomic orbitals, and bond orders are Wiberg–Mayer indices in similar orbitals.", "spin_orbit_coupling": "Its shift is that of self-consistent two-component PBE0, in a triple-zeta basis with spin–orbit core potentials on heavy atoms. A light degenerate radical has its first-order lowering instead, and a free F, Cl or Br atom has its hydride's shift plus that lowering (an atom's from the DFT code's built-in PBE atom)."}, "check_against_measurements": "This reaction counts as unchecked, as the check had too few cases like it. On 30 measured transition metals' bond enthalpies (nearly all to F, Cl or methyl, and none of them to Zr or Hf), ωB97M-V is off by a mean of 18 kJ/mol (4.8%), and passes the marks that were set beforehand.", "check_of_the_search": "Of 139 random reactions that were searched again, with 2.5 times the effort and other random starts, 0 of 263 species and 2 of 32 saddles came out over 4 kJ/mol lower. The largest fall in a barrier was 41 kJ/mol (13%). The reaction enthalpies moved by a mean of 0.1 kJ/mol (0.04%). That leaves out 1 whose repeat hadn't ended.", "products_less_reactants": {"enthalpy_at_298_K_kJ_per_mol": {"ωB97M-V": 365.8, "PBE0-D3(BJ)": 363.2, "r²SCAN-D4": 379.8, "ωB97M(2)": 382.7, "CCSD(T)": 384.7}, "agreement": "The 5 values agree on its sign. They span 22 kJ/mol, or 6% of ωB97M-V's.", "its_parts_kJ_per_mol": {"ωB97M-V electronic energy": 381.6, "spin–orbit shift": -1.0, "PBE0-D3(BJ) zero-point energy": -17.4, "heating to 298 K": 2.7}, "PBE0-D3(BJ)_entropy_at_298_K_J_per_mol_K": 175, "ωB97M-V_Gibbs_energy_at_1_bar_kJ_per_mol": {"298 K": 314, "500 K": 276, "700 K": 238}, "D3(BJ)_dispersion's_part_of_PBE0's_value_kJ_per_mol": 6.8}, "the_broken_bond_in_PBE0-D3(BJ)": {"ligand": "OMe", "distances_Å": {"Nb–O": 1.845}, "bond_order": 1.09, "relaxed_force_constant_N_per_m": 491, "ligand's_intrinsic_charge_e": -0.23, "ligand's_Bader_charge_e": -0.48, "electronic_energy_to_part_the_unrelaxed_fragments_kJ_per_mol": 475, "their_relaxation_afterwards_kJ_per_mol": {"the rest": -91, "the ligand": -5}}, "ceilings_on_the_rate": {"method": "A rough ceiling, as no path was searched: the equilibrium constant, times the rate at which the two products would rejoin if every collision of hard spheres 5 Å across did so, and at most kT/h. A barrier to rejoining, a change of spin or the need to line up makes the real rate lower, perhaps by powers of ten. It's the forward rate alone, in the high-pressure limit, so a small molecule at a reactor's pressure can be far slower, and a surface far faster. The rates aren't checked against measurements, and an error of 10 kJ/mol changes one 8-fold at 300 °C. The methods share their entropies, whose error can be tenfold too, and isn't in the spread.", "200 °C": {"log10_of_the_rate_per_s": {"ωB97M-V": -21.1, "PBE0-D3(BJ)": -20.8, "r²SCAN-D4": -22.7, "ωB97M(2)": -23.0, "CCSD(T)": -23.2}, "spread_across_methods_in_powers_of_ten": 2.4, "in_ωB97M-V": {"set_by": "the products' parting", "ΔH_kJ_per_mol": 365, "log10_of_the_prefactor_of_exp(−ΔH/RT)_per_s": 19.1}}, "300 °C": {"log10_of_the_rate_per_s": {"ωB97M-V": -14.1, "PBE0-D3(BJ)": -13.8, "r²SCAN-D4": -15.3, "ωB97M(2)": -15.6, "CCSD(T)": -15.8}, "spread_across_methods_in_powers_of_ten": 2.0, "in_ωB97M-V": {"set_by": "the products' parting", "ΔH_kJ_per_mol": 364, "log10_of_the_prefactor_of_exp(−ΔH/RT)_per_s": 19.1}}, "400 °C": {"log10_of_the_rate_per_s": {"ωB97M-V": -9.1, "PBE0-D3(BJ)": -8.9, "r²SCAN-D4": -10.2, "ωB97M(2)": -10.4, "CCSD(T)": -10.5}, "spread_across_methods_in_powers_of_ten": 1.7, "in_ωB97M-V": {"set_by": "the products' parting", "ΔH_kJ_per_mol": 363, "log10_of_the_prefactor_of_exp(−ΔH/RT)_per_s": 19.1}}}, "species": [{"species": "NbF4(OMe)", "name": "tetrafluoro(methoxo)niobium", "formula": "CH3F4NbO", "spin": "singlet", "starts_relaxed": {"by the learned potential": 24, "by DFT, until clearly higher": 4}, "in_PBE0-D3(BJ)": {"bonds_to_the_centre": [{"ligand": "F", "count": 1, "distances_Å": {"Nb–F": 1.877}, "bond_order": 0.74, "relaxed_force_constant_N_per_m": 404, "ligand's_intrinsic_charge_e": -0.49}, {"ligand": "F", "count": 3, "distances_Å": {"Nb–F": 1.848}, "bond_order": 0.83, "relaxed_force_constant_N_per_m": 406, "ligand's_intrinsic_charge_e": -0.46}, {"ligand": "OMe", "count": 1, "distances_Å": {"Nb–O": 1.845}, "bond_order": 1.09, "relaxed_force_constant_N_per_m": 491, "ligand's_intrinsic_charge_e": -0.23}], "angles_degrees": {"F–Nb–F": [88, 120], "F–Nb–O": [92, 180]}, "centre's_charge_e": {"intrinsic": 2.1, "Bader": 3.05}, "dipole_moment_D": 4.23, "highest_filled_level_eV": -9.67, "orbital_gap_eV": 7.35, "zero_point_energy_kJ_per_mol": 134.5, "entropy_at_298_K_J_per_mol_K": 394, "strongest_harmonic_infrared_bands_[cm⁻¹,km/mol]": [[259, 55], [643, 149], [700, 200], [712, 450], [1225, 417]], "atoms_Å": "Nb 0.000 0.000 0.000; F 0.024 -0.768 1.713; F -1.456 1.003 0.538; F -0.247 -1.694 -0.694; F 1.711 0.622 0.310; C -0.079 1.332 -2.948; O -0.036 0.757 -1.682; H -0.896 2.054 -2.997; H 0.866 1.841 -3.153; H -0.239 0.555 -3.700"}}, {"species": "NbF4", "name": "niobium tetrafluoride", "formula": "F4Nb", "spin": "doublet", "⟨S²⟩_in_ωB97M-V": 0.751, "starts_relaxed": {"by the learned potential": 16, "by DFT, until clearly higher": 6}, "in_PBE0-D3(BJ)": {"bonds_to_the_centre": [{"ligand": "F", "count": 4, "distances_Å": {"Nb–F": 1.856}, "bond_order": 0.85, "relaxed_force_constant_N_per_m": 442, "ligand's_intrinsic_charge_e": -0.47}], "angles_degrees": {"F–Nb–F": [100, 130]}, "centre's_charge_e": {"intrinsic": 1.89, "Bader": 2.62}, "centre's_intrinsic_spin_population": 0.93, "dipole_moment_D": 0.0, "highest_filled_level_eV": -6.53, "orbital_gap_eV": 3.97, "zero_point_energy_kJ_per_mol": 21.6, "entropy_at_298_K_J_per_mol_K": 336, "strongest_harmonic_infrared_bands_[cm⁻¹,km/mol]": [[164, 59], [657, 118], [711, 485]], "atoms_Å": "Nb 0.000 0.000 0.000; F 0.040 1.350 -1.274; F -0.853 -0.076 1.647; F 1.773 0.017 0.551; F -0.960 -1.292 -0.924"}}, {"species": "OMe", "name": "methoxyl radical", "formula": "CH3O", "smiles": "C[O]", "spin": "doublet", "⟨S²⟩_in_ωB97M-V": 0.754}], "run_times": ["search over shapes, conformers and spins, with the learned potential OrbMol-v2, 3 runs (5 to 10 atoms): 16 to 44 s each on 4 vCPUs (AMD EPYC).", "PBE0-D3(BJ) relaxations and vibrations, in the DFT code, 3 runs (5 to 10 atoms): 26 to 677 s each on 4 vCPUs (AMD EPYC).", "single points in four functionals, with PBE0's charges and bond orders, in the DFT code, 3 runs (5 to 10 atoms): 17 to 153 s each on 4 vCPUs (AMD EPYC).", "PBE0 single points without and with spin–orbit coupling, in the DFT code, 3 runs (5 to 10 atoms): 7 to 21 s each on 4 vCPUs (AMD EPYC).", "CCSD(T) in a triple-zeta basis, and MP2 in a quadruple-zeta one, in the DFT code (10 atoms): 115 s on 16 vCPUs (AMD EPYC).", "CCSD(T) in a triple-zeta basis, and MP2 in a quadruple-zeta one, in the DFT code (5 atoms): 115 s on 8 vCPUs (AMD EPYC).", "CCSD(T) in a triple-zeta basis, and MP2 in a quadruple-zeta one, in the DFT code (5 atoms): 16 s on 4 vCPUs (AMD EPYC).", "PBE0-D3(BJ) single points of the two unrelaxed fragments, in the DFT code (5 atoms): 14 s on 4 vCPUs (AMD EPYC)."]}